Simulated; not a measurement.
{"formula": "SrCa4O5", "space_group": "C2/m", "property": "point defect", "of": {"defect": "interstitial O"}, "method": {"name": "r²SCAN supercell at one k-point, searched from several starting structures in PBEsol, corrected for its size, and set against HSE06's band edges", "program": "VASP 6.6.1, with our DFT code for the band edges and the permittivity, and pydefect 0.10.1 for the correction"}, "notes": ["Charges from +2 to −2 were calculated, in a supercell of 80 atoms whose images lie 10.9 Å apart. There, at one mean-value k-point, away from Γ, VASP relaxed 16 defect structures with PBEsol, and then, with r²SCAN, the best at each charge that the defect held. A relaxation stops, often at its first step in the second functional, once it is predicted to gain under 4 meV more in the first or 8 meV in the second, and that gain is counted. One that runs out of steps may have up to 50 meV left. The size correction (after Kumagai and Oba) uses a static permittivity of 15.0 to 16.1 by axis.", "The remaining notes are on the crystal's structure and ground state.", "The gap in r²SCAN is typically 20 to 30% too narrow, by our tests."], "caution": "Some of these results are doubtful; see the notes after them.", "values": {"host_band_gap_eV": 5.16, "stable_charges": [1, 0, -2], "transition_levels": [{"charges": "+1/0", "above_valence_band_eV": 0.38, "below_conduction_band_eV": 4.78}, {"charges": "0/-2", "above_valence_band_eV": 3.2, "below_conduction_band_eV": 1.96}], "formation_energy_with_fermi_level_at_valence_band_top_eV": {"+1": 1.6, "0": 1.99, "-1": 5.33, "-2": 8.39}, "formation_energy_with_fermi_level_in_mid_gap_eV": 1.99, "growth_for_these_energies": {"favours_the_defect": "most", "chemical_potentials_from_elements_at_0_K_eV": {"O": -1.1}, "in_equilibrium_with": ["the phases into which the crystal would decompose, in its place", "O₂ gas at 1000 K and 1 bar"]}, "opposite_growth": {"chemical_potentials_from_elements_at_0_K_eV": {"O": -5.95}, "in_equilibrium_with": ["the phases into which the crystal would decompose, in its place", "elemental Sr", "solid SrO from the Materials Project"], "adds_to_formation_energy_eV": 4.85}, "unpaired_electrons": {"+1": 1, "0": 0, "-2": 0}, "capture_of_a_carrier": {"charge_before": -2, "captures": "hole", "zero_phonon_line_eV": 3.05, "relaxation_energy_eV": 1.24, "mean_phonon_energy_meV": 47, "huang_rhys_factor": 26.4, "classical_barrier_to_nonradiative_capture_eV": 0.66, "emission_peak_if_radiative_eV": 1.81, "emission_width_at_300_K_eV": 0.67}}, "structure": {"cell": {"a": 11.429, "b": 3.44, "c": 8.452, "beta": 119.49}, "sites": [["Sr", "2a", 0, 0, 0], ["Ca", "4i", 0.1979, 0, 0.7962], ["Ca", "4i", 0.399, 0, 0.5952], ["O", "2c", 0, 0, 0.5], ["O", "4i", 0.2039, 0, 0.3082], ["O", "4i", 0.3951, 0, 0.1074]], "relaxed_in": "r²SCAN", "starting_structure": "a calculated one from the Alexandria database"}, "ground_state": {"method": "r²SCAN", "program": "our DFT code", "energy_above_hull_meV_per_atom": 20, "magnetic_order": "none"}, "notes_on_the_results": {"notes": ["Aligned by the mean electrostatic potential, HSE06's valence-band top lies 0.73 eV below r²SCAN's, and its conduction-band bottom 0.37 eV above r²SCAN's, whose gap is 4.06 eV with the supercell's settings. Unless it is said below, a deep level stays put while those edges move, so its depth changes by that edge's shift.", "The level (0/−2) takes more than one electron at once (negative U), and there the charge −1 lies 0.15 eV higher.", "At a charge of −2, it has 2 Ca at 2.06 Å and 2 Sr at 2.22 Å. At a charge of 0, it has 1 O at 1.47 Å, and one O atom has moved 0.7 Å away from it. At a charge of +1, with one unpaired electron and 44% of the atoms' spin on two O, it has 1 O at 1.43 Å, and one O atom has moved 0.7 Å away from it.", "These energies put the crystal 20 meV per atom above its competing phases of other formulas, which is within the functional's error, so it is taken as level with them, which narrows the chemical potentials' range or fixes them. From its element at 0 K, whatever else that would form, it costs 1.10 eV less.", "At a charge of −2 the defect can capture a hole from the valence-band top, which frees 3.05 eV. The atoms then move, by 3.6 amu^½ Å in mass-weighted distance, and give 1.24 eV to phonons, so the emission peaks at 1.81 eV. Of that relaxation, 0.42 eV is the correction for the cell's size, mostly for the ions' polarisation beyond it. The motion and its forces are only those within the cell. By the forces that set off that motion, the phonons' mean energy is 47 meV, and so the Huang–Rhys factor is 26. That makes the band 0.57 eV wide at half its height in the cold, and 0.67 eV at 300 K. The two states' parabolas cross 0.66 eV up, which is the classical barrier to capture without light. Any error in HSE06's gap passes into these energies. This capture is at the level (−1/−2), 3.05 eV above the valence-band top and 2.11 eV below the conduction-band bottom. That isn't among the levels above, since the state at a charge of −1 misses being stable by 0.15 eV where it comes nearest. In that state, with one unpaired electron and 57% of the atoms' spin on one O, it has 2 Ca at 2.09 Å, 2 O at 2.26 Å and 2 Sr at 2.47 Å. Stiff modes rule the phonons' mean energy, so the Huang–Rhys factor is a lower bound. The hole is taken from its band's edge, though by this method it first traps itself in this crystal, by 0.26 eV, which would lower the zero-phonon line by as much. In our tests in GaN, this method's emission peaks were 0.15 to 0.9 eV too low.", "With the Fermi level at the valence-band top, the formation energy is 2.82 eV at a charge of +2. By these runs that charge is never stable, and in a larger cell the defect may not keep it.", "O₂ is taken as no richer than at 1000 K and 1 bar, and all else is at 0 K. With the Fermi level less than 0.97 eV below the conduction-band bottom its energy is below zero, so it would form until it had pushed the Fermi level back.", "The level (+1/0) lies inside r²SCAN's own valence band, and would leave the gap if it moved with that edge to HSE06's. By this method, the last hole at a charge of +1 is bound hardly more deeply, if at all, than one that traps itself in the perfect crystal, which gains 0.26 eV with its self-interaction avoided. So it may belong or pass to the host, and that charge may not be stable. Each charge's spin was chosen at a k-point that splits degenerate levels, and in PBEsol unless another came close there, so a higher one may be the true one. Only its likeliest places were calculated, so a lower one may have been missed. Only the nearest neighbours are listed, so longer bonds may be left out. HSE06 often makes so wide a gap too narrow, by a few tenths of an eV or, in the widest, by over 2 eV, so levels may lie further from one edge or both than is given, and one just inside the true gap may be missed. The edges' error also passes into the formation energies of charged states, and of those with a shallow or localised carrier."], "on_the_method": {"known_error": "This sort of defect wasn't checked systematically, but donors' levels deeper than 0.1 eV were 0.4 eV from measured ones on average, and anion vacancies' 0.6 eV; formation energies were 0.5 eV off for Schottky and Frenkel pairs, nearly all in halides, and a like calculation of neutral oxygen vacancies was 0.8 eV off."}}, "run_times": {"this_property": ["Our DFT code, r²SCAN single point (10 atoms, 81 k-points): 8 s on 4 vCPUs (AMD EPYC).", "Our DFT code, HSE06 single point (10 atoms, 36 k-points): 27 s on 16 vCPUs (AMD EPYC).", "Our DFT code, r²SCAN single point with band energies (10 atoms, 144 k-points, bands at 4 k-points): 10 s on 4 vCPUs (AMD EPYC).", "Our DFT code, r²SCAN DFPT Γ-point phonons, permittivity and Born charges with their ground state (10 atoms, 81 k-points, further k-points of its own for the field's response): 19 s on 16 vCPUs (AMD EPYC).", "pydefect, finite-size charge corrections, 17 runs: 2 to 3 s each on 4 vCPUs, summing to 36 s.", "Its runs, timed or not, include those on the perfect crystal, and any on an element, but not those behind its hull of competing phases."]}}